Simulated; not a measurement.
{"formula": "C11H13Cl2N3O8", "space_group": "P2_1", "property": "Bader charges", "method": {"name": "r²SCAN+rVV10, with Bader's analysis of the density", "program": "our DFT code", "known_error": "In our tests on over 100 crystals, our DFT code's and VASP's mean charges of an element differed by 0.01 e in the median, and by about 0.3 e at most, in perchlorates, where our DFT code's match a calculation with all the electrons."}, "notes": ["Sites are numbered by element in the order of the structure's list, and are given only where an element's atoms differ by 0.05 e or more.", "A Bader charge is not an oxidation state: in a salt it's usually smaller, and in an alloy it also counts how the atoms share the space.", "Our own script averages the atoms' charges, and gives any maximum of the density on a bond between two like atoms of a non-metal or metalloid to those atoms.", "The remaining notes are on the crystal's structure and ground state.", "In a crystal of molecules, the gap in r²SCAN+rVV10 was typically 35 to 45% narrower than by G₀W₀ in our tests."], "values": {"mean_charges_e": {"C": 0.27, "H": 0.22, "O": -1.05, "N": -1.34, "Cl": 3.3}, "charges_of_unlike_sites_e": {"C1": -0.01, "C2": 0.5, "C3": 0.03, "C4": 1.09, "C5": -0.01, "C6": 0.03, "C7": 0.03, "C8": 0.48, "C9": 0.05, "C10": 0.42, "C11": 0.39, "H1": 0.09, "H2": 0.16, "H3": 0.13, "H4": 0.52, "H5": 0.52, "H6": 0.12, "H7": 0.13, "H8": 0.11, "H9": 0.18, "H10": 0.13, "H11": 0.16, "H12": 0.51, "H13": 0.08}, "mean_basin_volumes_Å3": {"C": 10.1, "H": 4.9, "O": 16.8, "N": 13.2, "Cl": 5.5}}, "structure": {"cell": {"a": 5.939, "b": 13.699, "c": 9.391, "beta": 105.31}, "sites": [["C", "2a", 0.0138, 0, 0.2945], ["C", "2a", 0.038, 0.2629, 0.9569], ["C", "2a", 0.0179, 0.7803, 0.7628], ["C", "2a", 0.1407, 0.4517, 0.5046], ["C", "2a", 0.1529, 0.3352, 0.1972], ["C", "2a", 0.1557, 0.4532, 0.6568], ["C", "2a", 0.1795, 0.3258, 0.0545], ["C", "2a", 0.1601, 0.7199, 0.8658], ["C", "2a", 0.2001, 0.0478, 0.394], ["C", "2a", 0.2059, 0.0473, 0.54], ["C", "2a", 0.3108, 0.4054, 0.3005], ["H", "2a", 0.0046, 1.0002, 0.1776], ["H", "2a", 0.0541, 0.2497, 0.8467], ["H", "2a", 0.0392, 0.7824, 0.6519], ["H", "2a", 0.0485, 0.0054, 0.6978], ["H", "2a", 0.2323, 0.6662, 0.0756], ["H", "2a", 0.2786, 0.4788, 0.2538], ["H", "2a", 0.3134, 0.3661, 0.0205], ["H", "2a", 0.302, 0.4168, 0.7312], ["H", "2a", 0.2989, 0.6762, 0.8435], ["H", "2a", 0.3343, 0.0853, 0.3574], ["H", "2a", 0.3378, 0.0836, 0.6249], ["H", "2a", 0.4261, 0.3688, 0.5266], ["H", "2a", 0.4908, 0.3881, 0.3016], ["O", "2a", 0.009, 0.7362, 0.4039], ["O", "2a", 0.1109, 0.0396, 0.8926], ["O", "2a", 0.289, 0.641, 0.3279], ["O", "2a", 0.3309, 0.8121, 0.3447], ["O", "2a", 0.3667, 0.0935, 0.1159], ["O", "2a", 0.3768, 0.9284, 0.0414], ["O", "2a", 0.3888, 0.7178, 0.5635], ["O", "2a", 0.4834, 0.5538, 0.0868], ["N", "2a", 0.0397, -0.0009, 0.5877], ["N", "2a", 0.1288, 0.7129, 1.0017], ["N", "2a", 0.2966, 0.4039, 0.4511], ["Cl", "2a", 0.2543, 0.7264, 0.4112], ["Cl", "2a", 0.3444, 0.0285, 0.9921]], "relaxed_in": "r²SCAN+rVV10", "starting_structure": "a measured one from the Crystallography Open Database"}, "ground_state": {"method": "r²SCAN+rVV10", "program": "our DFT code", "energy_above_hull_meV_per_atom": 630, "magnetic_order": "none"}, "notes_on_the_results": {"notes": ["The basins leave out 2% of the cell, where the density is under 0.001 electrons per bohr³.", "The remaining notes are on the crystal's structure and ground state.", "Its volume ends 7% smaller than in the measured structure from which it began. The calculation leaves out thermal and zero-point expansion."]}, "run_times": {"this_property": ["Our DFT code, r²SCAN+rVV10 single point with Bader charges (74 atoms, 56 k-points): 38 s on 16 vCPUs (AMD EPYC)."]}}